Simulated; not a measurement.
{"formula": "Mg6AgZn5", "space_group": "Cmmm", "property": "optical response and colour of a metal", "method": {"name": "r²SCAN", "program": "dft", "known_error": "In our tests on 21 metals, its reflectance near 633 nm missed the measured one by 4 percentage points in the median, but by 19 to 28 in copper, TiN and AuAl₂, and in an earlier test by 38 in VN."}, "notes": ["The spectrum is that of independent particles, without local fields or spin–orbit coupling. The free electrons' damping isn't calculated, but taken as 0.1 eV. The transitions between bands are smeared by 0.1 eV, and their lifetimes, which would smooth peaks and dips, are left out.", "A reflectance is a flat surface's at normal incidence, and the colour is that of its mirror reflection in daylight. They and ε are means over polarisations. The film is free-standing and has that mean ε, and the sunlight is AM1.5G. The sphere is far smaller than the wavelength, and a value for a range is a mean over photon energy. The dip is the lowest clear local minimum from 390 to 750 nm, and its place is only rough.", "The lowest plasmon is taken as the first energy at which ε₁ rises through zero with an ε₂ under 2, or under 5 if that zero is sharp. The strongest peak of energy loss can lie far higher. Over 8 eV ε₁ often grazes zero, so the plasmon can be many eV wide, and another zero could have counted. Its energy hasn't been tested against measurement."], "values": {"unscreened_plasma_energy_of_free_electrons_eV": 7.67, "least_unscreened_plasma_energy_over_polarisations_eV": 7.42, "polarisation_of_plasmon_and_onset": "none, as they are those of the mean ε", "lowest_plasmon_eV": 11.38, "interband_onset_eV": null, "reflectance_percent": {"450 nm": 81, "550 nm": 83, "633 nm": 90, "650 nm": 90}, "permittivity_at_633_nm": {"ε1": -30, "ε2": 10}, "dip_in_reflectance": {"wavelength_nm": 490, "reflectance_percent": 77}, "interband_ε2": {"0.5 eV": 70, "0.75 eV": 55, "1 eV": 81, "1.25 eV": 52, "1.5 eV": 26, "2 eV": 8.8, "3 eV": 5.8, "5 eV": 1.5}, "plasmonic_quality_−ε1/ε2_at_633_nm": 3.0, "colour_CIELAB": {"L*": 93, "a*": 5, "b*": 2, "C*": 5}, "sunlight_absorbed_by_an_opaque_piece_percent": 14, "daylight_through_a_10_nm_film_percent": 24, "width_of_hyperbolic_range_eV": 0.0, "absorption_of_a_small_sphere_in_water_um2_per_um3": {"400 to 700 nm": 7.8, "700 to 1350 nm": 1.2}, "mean_interband_ε2_from_800_to_2500_nm": 57}, "structure": {"cell": {"a": 4.597, "b": 13.792, "c": 6.616}, "sites": [["Mg", "4k", 0, 0, 0.253], ["Mg", "8n", 0, 0.3327, 0.2497], ["Ag", "2b", 0.5, 0, 0], ["Zn", "2c", 0.5, 0, 0.5], ["Zn", "4i", 0, 0.1655, 0], ["Zn", "4j", 0, 0.1676, 0.5]], "relaxed_in": "r²SCAN", "starting_structure": "a calculated one from the Alexandria database"}, "ground_state": {"method": "r²SCAN", "program": "dft", "energy_above_hull_meV_per_atom": 56, "magnetic_order": "none"}, "notes_on_the_results": {"notes": ["The free electrons' plasma energy is 7.67 eV (7.8 along a, 7.4 along b and 7.8 along c). With the transitions between bands, the lowest plasmon lies at 11.38 eV, where the mean ε₁ rises through zero and ε₂, with the free electrons' part, is 0.53.", "Up to 8 eV, the mean ε₂ of the transitions between bands has local peaks of 81 at 1.0 eV and 11 at 2.5 eV. It is already over 1 at 0.3 eV, the lowest energy that is looked at, so no onset is given. A clear window, in which it stays under 1 just above the plasmon, is looked for only where the plasmon lies under 5 eV.", "The absorption of a small sphere of it in water has no strong, clear peak between 0.5 and 5 eV, but rises to 171 μm² per μm³ by 5 eV. The sphere's plasmon needs ε₁ near −3.5 and a small ε₂."]}, "run_times": {"this_property": ["r²SCAN single point with independent-particle optics (12 atoms, 320 k-points, 80-point k-mesh for the optics, 134 bands, k·p interpolation between the k-points): 1.7 min on 4 vCPUs (AMD EPYC)."]}}